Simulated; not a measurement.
{"formula": "C5H6Br2S5", "space_group": "P-1", "property": "orbital make-up of the electronic states", "method": {"name": "r²SCAN+rVV10, with Löwdin's projections of the states", "program": "our DFT code", "known_error": "In our tests on 61 crystals, our DFT code and VASP agreed within 0.05 eV on a centre and 1 point on a share nine times in ten, but another choice of orbitals often changes a share by 10 to 60% of itself, and typically moves a centre by 0.1 eV, or by 0.3 for an early metal's d and 0.7 for a metal's p."}, "notes": ["Our DFT code projects the states on free atoms' orbitals, made orthogonal by Löwdin's method, and our own script averages over energy, so counts and shares are approximate.", "A shell's centre is the mean energy of the middle 80% of its filled states, over all its element's atoms, and its marks are the means around their 10% and 90% points. Its count includes its share of the bonds, so a formally empty shell has one too.", "Energies are from the valence-band top, and states are counted down to −12 eV, or −17 for C 2p, S 3p and Br 4p. A shell may have gaps between its marks, so its centre is a mean and needn't be a level. Weight in a distant band can pull a mark far out, and the centre too.", "The shares of the highest filled and the lowest empty state are means over any states that are degenerate with them. Those within 0.3 eV can differ, since a flatter band nearby can outweigh that state.", "The rest of the states lies in shells that aren't named, such as most elements' outer s, or in no orbital, as between the atoms.", "These states are calculated without spin–orbit coupling, which would split Br 4p."], "caution": "The crystal's structure or ground state is in some doubt; see the notes after the results.", "values": {"filled_shells": {"C 2p": {"electrons_per_atom": 3.2, "centre_eV": null, "lower_mark_eV": null, "upper_mark_eV": -2.7}, "H 1s": {"electrons_per_atom": 0.6, "centre_eV": -5.52, "lower_mark_eV": -8.7, "upper_mark_eV": -3.1}, "S 3p": {"electrons_per_atom": 3.8, "centre_eV": null, "lower_mark_eV": null, "upper_mark_eV": -0.8}, "Br 4p": {"electrons_per_atom": 5.3, "centre_eV": -2.02, "lower_mark_eV": -4.8, "upper_mark_eV": -1.2}}, "shares_within_0.3_eV_of_the_valence_band_top_percent": {"S 3p": 61, "C 2p": 29, "Br 4p": 5, "H 1s": 2, "the rest": 3}, "shares_within_0.3_eV_of_the_conduction_band_bottom_percent": {"S 3p": 45, "Br 4p": 43, "C 2p": 3, "the rest": 7}, "shares_of_the_highest_filled_state_percent": {"S 3p": 60, "C 2p": 31, "Br 4p": 5, "H 1s": 2, "the rest": 3}, "shares_of_the_lowest_empty_state_percent": {"S 3p": 46, "Br 4p": 42, "C 2p": 2, "H 1s": 1, "the rest": 9}}, "structure": {"cell": {"a": 6.886, "b": 8.259, "c": 10.577, "alpha": 68.6, "beta": 86.91, "gamma": 89.29}, "sites": [["C", "2i", 0.0834, 0.2481, 0.4978], ["C", "2i", 0.2499, 0.0027, 0.9933], ["C", "2i", 0.2813, 0.131, 0.7326], ["C", "2i", 0.2914, 0.9549, 0.7662], ["C", "2i", 0.3074, 0.6326, 0.7442], ["H", "2i", 0.0354, 0.6766, 0.4799], ["H", "2i", 0.0486, 0.1098, 0.5396], ["H", "2i", 0.1143, 0.2876, 0.3886], ["H", "2i", 0.1606, 0.6038, 0.7912], ["H", "2i", 0.3302, 0.57, 0.6699], ["H", "2i", 0.4173, 0.5872, 0.8197], ["S", "2i", 0.2303, 0.9749, 0.1641], ["S", "2i", 0.2519, 0.201, 0.8675], ["S", "2i", 0.2683, 0.8311, 0.939], ["S", "2i", 0.3057, 0.2873, 0.5686], ["S", "2i", 0.3372, 0.8613, 0.6459], ["Br", "2i", 0.2174, 0.291, 0.1222], ["Br", "2i", 0.2419, 0.6516, 0.245]], "relaxed_in": "r²SCAN+rVV10", "starting_structure": "a measured one from the Crystallography Open Database"}, "ground_state": {"method": "r²SCAN+rVV10", "program": "our DFT code", "energy_above_hull_meV_per_atom": 149, "magnetic_order": "none"}, "notes_on_the_results": {"notes": ["Part of C 2p lies far down, among the s bands, which pull its lower mark down to −13.0 eV, and can pull its centre too, which comes out at −6.27 eV, so neither is given as a value.", "Part of S 3p lies far down, among the s bands, which pull its lower mark down to −9.0 eV, and can pull its centre too, which comes out at −4.15 eV, so neither is given as a value.", "The remaining notes are on the crystal's structure and ground state.", "In our tests on crystals of molecules, so narrow a gap in r²SCAN+rVV10 was typically 25 to 40% narrower than HSE06's, which may itself be too narrow."]}, "run_times": {"this_property": ["Our DFT code, r²SCAN+rVV10 single point with density of states (36 atoms, 48 k-points, 384-point k-mesh for the density of states): 2.1 min on 16 vCPUs (Intel Xeon)."]}}